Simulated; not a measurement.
{"formula": "C11H11N3S2", "space_group": "P-1", "property": "orbital make-up of the electronic states", "method": {"name": "r²SCAN+rVV10, with Löwdin's projections of the states", "program": "our DFT code", "known_error": "In our tests on 61 crystals, our DFT code and VASP agreed within 0.05 eV on a centre and 1 point on a share nine times in ten, but another choice of orbitals often changes a share by 10 to 60% of itself, and typically moves a centre by 0.1 eV, or by 0.3 for an early metal's d and 0.7 for a metal's p."}, "notes": ["Our DFT code projects the states on free atoms' orbitals, made orthogonal by Löwdin's method, and our own script averages over energy, so counts and shares are approximate.", "A shell's centre is the mean energy of the middle 80% of its filled states, over all its element's atoms, and its marks are the means around their 10% and 90% points. Its count includes its share of the bonds, so a formally empty shell has one too.", "Energies are from the valence-band top, and states are counted down to −12 eV. A shell may have gaps between its marks, so its centre is a mean and needn't be a level. Weight in a distant band can pull a mark far out, and the centre too.", "The shares of the highest filled and the lowest empty state are means over any states that are degenerate with them. Those within 0.3 eV can differ, since a flatter band nearby can outweigh that state.", "The rest of the states lies in shells that aren't named, such as most elements' outer s, or in no orbital, as between the atoms.", "The remaining notes are on the crystal's structure and ground state.", "In a crystal of molecules, the gap in r²SCAN+rVV10 was typically 35 to 45% narrower than by G₀W₀ in our tests."], "caution": "Some of these results are doubtful; see the notes after them.", "structure": {"cell": {"a": 5.649, "b": 8.684, "c": 11.762, "alpha": 105.93, "beta": 95.56, "gamma": 94.67}, "sites": [["C", "2i", 0.0085, 0.1981, 0.1278], ["C", "2i", 0.072, 0.2934, 0.4979], ["C", "2i", 0.1009, 0.7728, 0.3395], ["C", "2i", 0.0816, 0.1321, 0.6722], ["C", "2i", 0.1046, 0.6922, 0.4267], ["C", "2i", 0.2361, 0.0288, 0.8371], ["C", "2i", 0.2555, 0.1997, 0.5113], ["C", "2i", 0.2618, 0.1193, 0.5983], ["C", "2i", 0.2921, 0.4241, 0.1307], ["C", "2i", 0.3543, 0.3426, 0.2107], ["C", "2i", 0.4262, 0.6172, 0.7013], ["H", "2i", 0.092, 0.0345, 0.2545], ["H", "2i", 0.0665, 0.3533, 0.4282], ["H", "2i", 0.24, 0.7642, 0.2815], ["H", "2i", 0.2478, 0.6189, 0.4354], ["H", "2i", 0.3122, 0.9155, 0.9652], ["H", "2i", 0.2998, 0.5284, 0.72], ["H", "2i", 0.4014, 0.0436, 0.6074], ["H", "2i", 0.3392, 0.7251, 0.7016], ["H", "2i", 0.39, 0.5275, 0.1156], ["H", "2i", 0.3923, 0.1868, 0.4517], ["H", "2i", 0.4703, 0.567, 0.6108], ["N", "2i", 0.0655, 0.0379, 0.7527], ["N", "2i", 0.192, 0.214, 0.2084], ["N", "2i", 0.1851, 0.9175, 0.8967], ["S", "2i", 0.0205, 0.3402, 0.0488], ["S", "2i", 0.501, 0.1452, 0.8752]], "relaxed_in": "r²SCAN+rVV10", "starting_structure": "a measured one from the Crystallography Open Database"}, "values": {"filled_shells": {"C 2p": {"electrons_per_atom": 2.7, "centre_eV": -5.22, "lower_mark_eV": -9.7, "upper_mark_eV": -1.3}, "H 1s": {"electrons_per_atom": 0.6, "centre_eV": -6.23, "lower_mark_eV": -10.1, "upper_mark_eV": -3.6}, "N 2p": {"electrons_per_atom": 3.6, "centre_eV": -5.7, "lower_mark_eV": -10.5, "upper_mark_eV": -1.3}, "S 3p": {"electrons_per_atom": 4.1, "centre_eV": -2.56, "lower_mark_eV": -6.5, "upper_mark_eV": -0.4}}, "shares_within_0.3_eV_of_the_valence_band_top_percent": {"C 2p": 42, "S 3p": 34, "N 2p": 21, "H 1s": 2, "the rest": 1}, "shares_within_0.3_eV_of_the_conduction_band_bottom_percent": {"C 2p": 59, "S 3p": 18, "N 2p": 15, "H 1s": 1, "the rest": 6}, "shares_of_the_highest_filled_state_percent": {"C 2p": 45, "S 3p": 30, "N 2p": 21, "H 1s": 2, "the rest": 1}, "shares_of_the_lowest_empty_state_percent": {"C 2p": 61, "S 3p": 18, "N 2p": 13, "H 1s": 2, "the rest": 7}}, "ground_state": {"method": "r²SCAN+rVV10", "program": "our DFT code", "energy_above_hull_meV_per_atom": 190, "magnetic_order": "none"}, "notes_on_the_results": {"notes": ["What a shell has below the lowest energy that is counted, as in the 2s bands of N, O and F, is left out, so its count can be short. That limit may run through a band here, so the marks and centres of H 1s and N 2p may depend on it.", "The remaining notes are on the crystal's structure and ground state.", "Its volume ends 7% smaller than in the measured structure from which it began. The calculation leaves out thermal and zero-point expansion."]}, "run_times": {"this_property": ["Our DFT code, r²SCAN+rVV10 single point with density of states (54 atoms, 45 k-points, 350-point k-mesh for the density of states): 2.0 min on 16 vCPUs (AMD EPYC)."]}}